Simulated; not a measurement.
{"formula": "RbAuBr3", "space_group": "C2/m", "property": "electric field gradients and quadrupole couplings", "method": {"name": "r²SCAN+rVV10", "program": "dft", "known_error": "These runs use's own PAW data, which differ from the ground state's."}, "notes": ["The gradients are for atoms at rest. Vzz is the tensor's principal value of largest size. A coupling is the size of eQVzz/h, for the isotope's tabulated quadrupole moment Q (Stone, IAEA, INDC(NDS)-0833, 2021). A site's number counts its element's sites in the structure's order.", "Spin–orbit coupling is left out, which can move the gradients at and beside Au. In our tests it moved some heavy elements' by next to nothing, and Bi's in Bi₂Se₃ by over half."], "caution": "Some of these results are doubtful; see the notes after them.", "structure": {"cell": {"a": 12.755, "b": 7.342, "c": 8.022, "beta": 120.34}, "sites": [["Rb", "4i", 0.2346, 0, 0.7326], ["Au", "2a", 0, 0, 0], ["Au", "2d", 0, 0.5, 0.5], ["Br", "4i", 0.221, 0, 0.1534], ["Br", "8j", 0.0308, 0.2618, 0.3083]], "relaxed_in": "r²SCAN+rVV10", "starting_structure": "a calculated one from the Materials Project"}, "values": {"sites": {"Rb": {"Vzz_1e21_V_per_m2": -0.92, "asymmetry": 0.99, "isotope": "87Rb", "quadrupole_coupling_size_MHz": 2.98, "highest_NQR_line_MHz": 1.71}, "Au1": {"Vzz_1e21_V_per_m2": -31.4, "asymmetry": 0.1, "Vzz_axis": "towards a neighbouring Br", "isotope": "197Au", "quadrupole_coupling_size_MHz": 416, "highest_NQR_line_MHz": 208}, "Au2": {"Vzz_1e21_V_per_m2": 3.04, "asymmetry": 0.34, "Vzz_axis": "at 80° to its shortest bond (to Br)", "isotope": "197Au", "quadrupole_coupling_size_MHz": 40.2, "highest_NQR_line_MHz": 20.5}, "Br1": {"Vzz_1e21_V_per_m2": 39.2, "asymmetry": 0.01, "isotope": "79Br", "quadrupole_coupling_size_MHz": 293, "highest_NQR_line_MHz": 146}, "Br2": {"Vzz_1e21_V_per_m2": 55.0, "asymmetry": 0.07, "isotope": "79Br", "quadrupole_coupling_size_MHz": 411, "highest_NQR_line_MHz": 206}}}, "ground_state": {"method": "r²SCAN+rVV10", "program": "dft", "energy_above_hull_meV_per_atom": 0, "magnetic_order": "none"}, "notes_on_the_results": {"notes": ["By Löwdin's projections in the DFT code, Au1's d orbitals hold 9.64 electrons, and dxy + dx²−y² − (dxz + dyz)/2 − dz² is +0.21, with z along the axis of Vzz; Au2's d orbitals hold 9.44 electrons, and dxy + dx²−y² − (dxz + dyz)/2 − dz² is −0.38, with z along the axis of Vzz. These counts move charge from anions to cations, so they compare only between sites with like neighbours, and to about 0.03 electron. A positive imbalance makes Vzz more positive, but uneven p orbitals, which aren't counted, often outweigh it.", "The gradient at Au1 and Au2 is less sure than the known error says. Those of linear gold(I) were 11 to 38% too small, and those of square-planar gold(III) up to 1.9 mm/s off, most of all where the measured one is near zero.", "Where the asymmetry is near 1, Vzz's sign and axis say little.", "The remaining notes are on the crystal's structure and ground state.", "In r²SCAN+rVV10, a gap as narrow as this crystal's is often half the real one, or less."]}, "run_times": {"this_property": ["r²SCAN+rVV10 single point with electric field gradients (10 atoms, 120 k-points): 39 s on 4 vCPUs (Intel Xeon).", "r²SCAN+rVV10 single point (10 atoms, 120 k-points): 12 s on 16 vCPUs (AMD EPYC).", "Together these used 5.8 vCPU-minutes."]}}